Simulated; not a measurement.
{"series": "On bare CuO(111), one Cu atom takes one Me₂amd after another", "what_changes": "their number", "about": "These values are gathered from the members' own records, and the series may have further members that aren't given here. A pair of members is compared in the methods that have both. The methods disagree on it if two put it in opposite orders, each by more than any stated margin, and it's otherwise too close to tell if one is within that margin. Signs are counted likewise. A percentage is null where the mean size is within the margin. Agreement between methods doesn't show that they're right.", "quantities": [{"quantity": "the energy to take up the last ligand from its acid, in eV", "methods_and_checks": ["A model of a step in thermal atomic layer etching. Materials and reagents are varied systematically, so this pair needn't be a known or workable etch. Each value is the energy of its equation's right side less the left, so a large positive one is a very unfavourable step. What isn't in square brackets is a gas. Each gas is the one written molecule, though some would condense or form dimers, as those of Al and Ga do strongly. Plane-wave PAW DFT, with no zero-point terms. Learned potentials proposed the structures, r²SCAN+rVV10 converged them, and any other method is a single point on those. RPBE has no dispersion term, so can put a state that dispersion binds, as it does a large adsorbed molecule, far too high. This sort missed our check against whether acetylacetone etches oxide powders continuously, a little or not at all, which tests only an order. Over 9 cases, the energy of an atom's whole removal from one flat face in r²SCAN+rVV10 put 7 of 20 like pairs (35%) in the measured order, where the mark was 75% and chance gives 50%. So these energies alone don't tell which oxides an acid etches. No other acid was tested. Split afterwards, 4 of 6 pairs of one valence were right, but only 3 of the other 14. The likely reason is that these energies lack the entropy of the gas that is used up, and so favour a metal that takes more ligands. With two or more ligands on the atom, one search alone can miss a far lower form. "], "members": [{"member": "1", "note": "[surface] + H(Me₂amd) → [Cu with 1 Me₂amd, 1 H]. Me₂amd is N,N'-dimethylacetamidinate. RPBE and rev-vdW-DF2 are less sure here. Its own record lists a doubt.", "r²SCAN+rVV10": -2.39, "HSE06-D3(BJ)": -2.37, "rev-vdW-DF2": -1.77, "RPBE": -0.57}, {"member": "2", "note": "[Cu with 1 Me₂amd, 1 H] + H(Me₂amd) → [Cu with 2 Me₂amd, 2 H]. Me₂amd is N,N'-dimethylacetamidinate. By a learned potential, the surface with 2 Me₂amd on its Cu atom and 2 H on its O atoms is metastable by about 1.2 eV. RPBE and rev-vdW-DF2 are less sure here. Its own record lists a doubt.", "r²SCAN+rVV10": -0.74, "HSE06-D3(BJ)": -0.64, "rev-vdW-DF2": -0.49, "RPBE": 1.03}], "agreement": {"margin": 0.03, "all methods but RPBE": {"on_each_member's_sign": {"agree": 2, "disagree": 0}, "on_each_pair's_order": {"agree": 1, "disagree": 0}}, "all methods": {"on_each_member's_sign": {"agree": 1, "disagree": 1}, "on_each_pair's_order": {"agree": 1, "disagree": 0}}, "HSE06-D3(BJ) against r²SCAN+rVV10": {"on_each_member's_sign": {"agree": 2, "disagree": 0}, "on_each_pair's_order": {"agree": 1, "disagree": 0}, "mean_difference": 0.06, "mean_absolute_difference_as_percent_of_the_mean_size": 3.8, "mean_absolute_difference_in_changes_between_members_as_percent_of_their_mean_size": 4.8}, "rev-vdW-DF2 against r²SCAN+rVV10": {"on_each_member's_sign": {"agree": 2, "disagree": 0}, "on_each_pair's_order": {"agree": 1, "disagree": 0}, "mean_difference": 0.435, "mean_absolute_difference_as_percent_of_the_mean_size": 27.8, "mean_absolute_difference_in_changes_between_members_as_percent_of_their_mean_size": 22.4}, "RPBE against r²SCAN+rVV10": {"on_each_member's_sign": {"agree": 1, "disagree": 1}, "on_each_pair's_order": {"agree": 1, "disagree": 0}, "mean_difference": 1.8, "mean_absolute_difference_as_percent_of_the_mean_size": 114.7, "mean_absolute_difference_in_changes_between_members_as_percent_of_their_mean_size": 3.0}}}]}